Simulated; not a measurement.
{"formula": "C34H28O16", "space_group": "P-1", "property": "relaxed structure and formation energy", "method": {"name": "r²SCAN+rVV10", "program": "dft", "known_error": "On molecular and organic crystals with hydrogen in our tests, none with a Hubbard U, it put 14 formation energies 0.1 eV per atom below their measured enthalpies, and made volumes 5% too small, on average. Its competing phases and elements may have used any of our builds. Put on one zero, their energies agreed within 0.13 meV per atom in nine of ten, but about one magnetic run in fifty ended in another state."}, "notes": ["The hull is built from a list of measured and predicted phases of these elements, in the same method. Most of those were relaxed by a learned potential and then loosely by DFT, which in a few left the potential's cell as it was.", "The formation energy leaves out zero-point energy, which matters with so much hydrogen.", "The cohesive energy is relative to free atoms, and not to free molecules.", "An organic compound can lie far above the hull and still keep, since its bonds change only over high barriers.", "The groups are judged by their atoms' distances, and leave out bonds to metals.", "A label such as C1 counts that element's sites, in the structure's order.", "The formation energy is relative to graphite, H₂ molecules and O₂ molecules.", "Our list of phases has no other structure of this formula, so none was compared."], "caution": "Some of these results are doubtful; see the notes after them.", "values": {"formation_energy_eV_per_atom": -0.387, "energy_above_hull_meV_per_atom": 240, "cohesive_energy_eV_per_atom": 5.17, "band_gap_eV": 1.15, "gap_is_direct": true, "least_direct_gap_eV": 1.15, "density_g_per_cm3": 1.6, "volume_Å3_per_atom": 9.19, "magnetic_order": "none", "covalent_groups_of_non_metals_per_formula_unit": {"C34H28O16": 1}, "dimensions_of_bonding": 0, "is_polar": false, "nearest_neighbours_Å": {"C–H": 1.08, "C–O": 1.21, "C–C": 1.37}, "neighbours": {"C1, C6, C7 and C9": "2 O at 1.21 to 1.34 Å (124 to 125° apart) and 1 C at 1.49 to 1.50 Å", "C2, C3, C4, C5, C8, C10 and C17": "3 C at 1.37 to 1.50 Å", "C11, C12, C13 and C14": "3 H at 1.08 to 1.09 Å and 1 O at 1.44 Å", "C15 and C16": "1 H at 1.08 Å and 2 C at 1.39 to 1.40 Å (C–C–C 121°)", "H1, H2, H3, H4, H5, H6, H7, H8, H9, H10, H11, H12, H13 and H14": "1 C at 1.08 to 1.09 Å", "O1, O2, O5 and O6": "2 C at 1.33 to 1.44 Å (114 to 117° apart)", "O3, O4, O7 and O8": "1 C at 1.21 Å"}, "lowest_mixture_of_other_formulas": [{"formula": "H2O", "space_group": "R-3", "share_of_atoms": 0.538, "formation_energy_eV_per_atom": -1.067, "structure_is_from": "the Materials Project"}, {"formula": "C", "share_of_atoms": 0.423}, {"formula": "CO2", "space_group": "Pa-3", "share_of_atoms": 0.038, "formation_energy_eV_per_atom": -1.384, "structure_is_from": "the Materials Project"}], "energy_above_that_mixture_meV_per_atom": 240}, "structure": {"cell": {"a": 5.693, "b": 11.862, "c": 11.99, "alpha": 115.08, "beta": 96.82, "gamma": 96.09}, "sites": [["C", "2i", 0.0136, 0.0182, 0.2919], ["C", "2i", 0.0165, 0.7007, 0.7832], ["C", "2i", 0.0514, 0.1087, 0.2361], ["C", "2i", 0.0552, 0.7857, 0.7282], ["C", "2i", 0.1334, 0.2785, 0.1312], ["C", "2i", 0.1518, 0.5931, 0.7522], ["C", "2i", 0.1767, 0.3667, 0.0736], ["C", "2i", 0.2043, 0.0823, 0.1451], ["C", "2i", 0.2235, 0.7619, 0.6375], ["C", "2i", 0.2527, 0.1715, 0.0943], ["C", "2i", 0.2694, 0.12, 0.678], ["C", "2i", 0.2897, 0.4362, 0.591], ["C", "2i", 0.3045, 0.5792, 0.116], ["C", "2i", 0.2996, 0.7765, 0.4555], ["C", "2i", 0.3091, 0.9747, 0.1056], ["C", "2i", 0.4164, 0.1521, 0.0137], ["C", "2i", 0.471, 0.954, 0.0226], ["H", "2i", 0.1914, 0.2042, 0.725], ["H", "2i", 0.2005, 0.0748, 0.5775], ["H", "2i", 0.2309, 0.5454, 0.0174], ["H", "2i", 0.2673, 0.3644, 0.6249], ["H", "2i", 0.2359, 0.6637, 0.1718], ["H", "2i", 0.2557, 0.3928, 0.4895], ["H", "2i", 0.2243, 0.821, 0.4], ["H", "2i", 0.2713, 0.906, 0.1413], ["H", "2i", 0.3031, 0.6771, 0.397], ["H", "2i", 0.4696, 0.4925, 0.6289], ["H", "2i", 0.4641, 0.1426, 0.6964], ["H", "2i", 0.4584, 0.2193, 0.9771], ["H", "2i", 0.4792, 0.8267, 0.5067], ["H", "2i", 0.5001, 0.5959, 0.1307], ["O", "2i", 0.1159, 0.5187, 0.6296], ["O", "2i", 0.1398, 0.786, 0.5424], ["O", "2i", 0.1753, 0.9929, 0.3481], ["O", "2i", 0.1674, 0.3312, 0.962], ["O", "2i", 0.216, 0.0333, 0.7305], ["O", "2i", 0.2304, 0.4869, 0.1594], ["O", "2i", 0.2811, 0.5777, 0.8305], ["O", "2i", 0.4119, 0.7258, 0.6486]], "relaxed_in": "r²SCAN+rVV10", "before_relaxation": {"source": "a measured one from the Crystallography Open Database", "space_group": "P-1", "cell": {"a": 5.902, "b": 12.062, "c": 12.117, "alpha": 114.39, "beta": 95.78, "gamma": 95.4}, "sites": [["C", "2i", 0.0117, 0.0127, 0.2867], ["C", "2i", 0.0156, 0.709, 0.7876], ["C", "2i", 0.0501, 0.1035, 0.2315], ["C", "2i", 0.0564, 0.7944, 0.7344], ["C", "2i", 0.1357, 0.273, 0.131], ["C", "2i", 0.1459, 0.601, 0.7559], ["C", "2i", 0.1823, 0.3637, 0.0768], ["C", "2i", 0.2041, 0.0784, 0.1425], ["C", "2i", 0.2272, 0.7715, 0.6471], ["C", "2i", 0.2547, 0.1674, 0.0933], ["C", "2i", 0.2677, 0.1203, 0.6823], ["C", "2i", 0.2705, 0.442, 0.5948], ["C", "2i", 0.2993, 0.5729, 0.1232], ["C", "2i", 0.3103, 0.7813, 0.4653], ["C", "2i", 0.3102, 0.9737, 0.1038], ["C", "2i", 0.4166, 0.1495, 0.0144], ["C", "2i", 0.4704, 0.954, 0.022], ["H", "2i", 0.2008, 0.1955, 0.7234], ["H", "2i", 0.2064, 0.0824, 0.5945], ["H", "2i", 0.2254, 0.5459, 0.0383], ["H", "2i", 0.2416, 0.3808, 0.6274], ["H", "2i", 0.2454, 0.6488, 0.176], ["H", "2i", 0.246, 0.4008, 0.505], ["H", "2i", 0.252, 0.8122, 0.4065], ["H", "2i", 0.2734, 0.9137, 0.1335], ["H", "2i", 0.3287, 0.6947, 0.4213], ["H", "2i", 0.4297, 0.4838, 0.6247], ["H", "2i", 0.4356, 0.1409, 0.6936], ["H", "2i", 0.4516, 0.2093, 0.9841], ["H", "2i", 0.4597, 0.8297, 0.5107], ["H", "2i", 0.4668, 0.5884, 0.1278], ["O", "2i", 0.114, 0.5314, 0.6353], ["O", "2i", 0.1498, 0.792, 0.5498], ["O", "2i", 0.1621, 0.9869, 0.3424], ["O", "2i", 0.1715, 0.335, 0.9686], ["O", "2i", 0.2087, 0.0346, 0.7348], ["O", "2i", 0.2406, 0.4778, 0.1639], ["O", "2i", 0.2615, 0.5812, 0.8309], ["O", "2i", 0.4098, 0.7392, 0.6613]]}}, "measured": ["Measured at 200 K: a = 5.902 Å, b = 12.062 Å, c = 12.117 Å, α = 114.39°, β = 95.78° and γ = 95.40° (Chemical Communications, 2011; COD 7106505). The relaxed volume is 7.2% smaller. In the measured cell, the relaxed fractional coordinates put every atom but H within 0.18 Å of its measured place, and every H within 0.30 Å. A measured place of H is often rough, above all where it was found with X-rays, which hardly see H and put it too near the atom that it is bonded to."], "notes_on_the_results": {"notes": ["DFT reaches this structure both by itself and after a learned potential has taken the relaxation's first steps. No distortion of lower symmetry was looked for, except any that an order of spins or orbitals brings, so the crystal may be unstable against one.", "Its volume ends 7% smaller than in the measured structure from which it began. The calculation leaves out thermal and zero-point expansion.", "The strongest bonds, judged by their lengths, form separate C₃₄H₂₈O₁₆ groups, and the shortest contact between those is H–H at 2.33 Å. Between atoms other than H it is O–O at 2.96 Å.", "No moments survive from a start with parallel spins.", "The band gap is direct, at the zone-boundary point k = (0.5, 0, 0). The valence bands are as high at the zone-boundary point k = (0.5, 0, −0.5), to within 0.01 eV. Here k is in the reciprocal axes of the conventional cell.", "In our tests on crystals of molecules, so narrow a gap in r²SCAN+rVV10 was typically 25 to 40% narrower than HSE06's, which may itself be too narrow."]}, "run_times": {"relaxation_and_ground_state": ["The learned potential PET-MAD, first guess at the structure, which DFT may not use (78 atoms): 33 s on 4 vCPUs (Intel Xeon).", "r²SCAN+rVV10 single point, 2 runs (78 atoms, 16 k-points, spin-polarised): 26 to 31 s each on 16 vCPUs (Intel Xeon).", "r²SCAN+rVV10 relaxation, 5 runs (78 atoms): from 10 s (16 k-points, 2 steps) to 88 s (63 k-points, 2 steps) on 16 vCPUs, summing to 2.8 min.", "r²SCAN+rVV10 single point with band energies, 2 runs (78 atoms, 16 k-points): 15 s (bands at 22 k-points) and 27 s (bands at 82 k-points) on 16 vCPUs (AMD EPYC).", "Together these used 73 vCPU-minutes."]}}